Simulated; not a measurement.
{"formula": "Cu2CdO3", "space_group": "Pmmn", "property": "refractive index and optical absorption", "method": {"name": "r²SCAN by independent particles, moved to HSE06's gap, without excitons, local fields, phonons or spin–orbit coupling", "program": "dft", "known_error": "We have no test on magnets, and in our tests on 54 other crystals with direct gaps over 1.2 eV, it missed the refractive index measured below the gap by 3% on average."}, "notes": ["The onsets share the error of HSE06's gap. In our tests on nine magnetic oxides of copper, HSE06's gap was always wider than the measured one, by 1.4 eV on average.", "The remaining notes are on the crystal's structure and ground state.", "r²SCAN can choose the wrong magnetic order, or give one to a crystal that really has none."], "caution": "Some of these results are doubtful; see the notes after them.", "values": {"refractive_index_at_long_wavelengths": 2.5, "electronic_permittivity": 6.26, "refractive_index_at_589_nm": 2.8, "refractive_index_at_589_nm_by_polarisation": {"along a": 3.64, "along b": 2.39, "along c": 2.13}, "birefringence_at_long_wavelengths": 1.004, "birefringence_at_589_nm": 1.512, "abbe_number": null, "onset_of_direct_absorption_at_1_per_μm_eV": 2.98, "onset_above_band_gap_eV": 0.46, "onset_of_direct_absorption_at_10_per_μm_eV": 3.1, "direct_absorption_at_589_nm_per_μm": 0, "efficiency_of_an_ideal_solar_cell_0.5_μm_thick_by_direct_absorption_percent": 4.0}, "structure": {"origin_choice": 2, "cell": {"a": 3.975, "b": 9.944, "c": 3.587}, "sites": [["Cu", "4e", 0.25, 0.5849, 0.153], ["Cd", "2a", 0.25, 0.25, 0.3292], ["O", "2b", 0.25, 0.75, 0.4189], ["O", "4e", 0.25, 0.0813, 0.887]], "relaxed_in": "r²SCAN", "starting_structure": "a calculated one from the Materials Project"}, "ground_state": {"method": "r²SCAN", "program": "dft", "energy_above_hull_meV_per_atom": 40, "magnetic_order": "antiferromagnetic"}, "notes_on_the_results": {"notes": ["Every transition is moved up by 1.77 eV, which makes the least direct gap 2.95 eV, as in HSE06. The band gap in HSE06 is 2.51 eV, and without phonons nothing is absorbed between the two.", "The transition across r²SCAN's least direct gap is forbidden or nearly so: its Kane energy 2|p|²/m is under 0.01 eV. The first transition at that point whose mean Kane energy is 1 eV or more lies 0.33 eV higher.", "Some polarisation reaches 1 per μm at 2.97 eV, and at 3.18 eV all of them do, a spread of 0.21 eV. By axis, it is first reached at 2.97 eV along a, 2.99 eV along b and 3.17 eV along c.", "Up to 10 eV, the mean ε₂, smoothed by 0.1 eV, has peaks of 23 at 3.3 eV, 4.3 at 4.2 eV, 4.8 at 5.0 eV and 3.5 at 8.7 eV.", "The mean index rises by 0.3627 from 656 to 486 nm, for an Abbe number of 5.0, which doesn't count, since with phonons the crystal would absorb some of that light across its indirect gap.", "Sunlight (AM1.5G) offers 6.0 mA/cm² above the band gap of 2.51 eV, of which a film 500 nm thick on a mirror, with no reflection at its front, absorbs 2.0 by direct transitions. With only the radiative loss of a perfect absorber with that gap, a film's efficiency would be 4.0%. With so indirect a gap a real film also absorbs with a phonon's help, as silicon does, and could be far more efficient. That is as uncertain as the absorption near the edge.", "The shift exceeds the gap that it corrects, so the strength of the absorption near the edge is uncertain. Where that absorption is strong, the index is uncertain too, even at long wavelengths. In a magnet one shift for all transitions is crude, and those within an ion's own shell, which colour many such crystals, are missing. Its magnetic order, with its orbitals, has less symmetry than the given structure, and so adds to any difference between polarisations. Domains, or warmth, would average that part out.", "The remaining notes are on the crystal's structure and ground state.", "Without a U, the gap in r²SCAN of a compound with moments on an open d shell can be several times too narrow."]}, "run_times": {"this_property": ["HSE06 single point with band energies (24 atoms, 32 k-points, bands at 7 k-points, spin-polarised): 93 s on 16 vCPUs (Intel Xeon 6975P-C).", "r²SCAN single point with independent-particle optics (24 atoms, 144 k-points, 217 bands, k·p interpolation between the k-points, spin-polarised): 3.1 min on 16 vCPUs (Intel Xeon).", "r²SCAN single point with independent-particle optics (24 atoms, 144 k-points, 1 k-point for the optics, 30 empty bands, spin-polarised): 80 s on 16 vCPUs (Intel Xeon).", "Together these used 96 vCPU-minutes."]}}